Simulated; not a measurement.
{"formula": "Cr5Te8", "space_group": "P-3m1", "property": "magnetocrystalline anisotropy and orbital moments", "method": {"name": "r²SCAN with spin–orbit coupling, in the projected form, by second variation, summed by tetrahedra, without the spins' canting", "program": "dft", "known_error": "On 20 ferromagnetic metals in our tests, given their measured structures and orders, it had the measured easy direction for 16 and the anisotropy constant within a factor of two for 10, but another order can reverse its sign. r²SCAN has no unique form for spins that can tilt. On 60 random magnets with small cells, in the DFT code but with smearing, older PAW data and coarser k-meshes, the spin–orbit part in its multicollinear form, which we trust less, differed from the projected form's by a median of 21%, and had the other sign for 6."}, "notes": ["The anisotropy is for 0 K, and includes the dipolar energy. We haven't tested the orbital moments against measurements.", "An element's sites are numbered as they come in the structure.", "The remaining notes are on the crystal's structure and ground state.", "r²SCAN+rVV10 can give a metal moments that are too large, or that the real one lacks, and can choose the wrong order.", "r²SCAN's large moments on Cr made several metals' volumes over 5% too large in our tests."], "caution": "Some of these results are doubtful; see the notes after them.", "values": {"anisotropy_constant_MJ_per_m3": 0.08, "anisotropy_energy_meV_per_magnetic_atom": 0.033, "easy_axis": "c", "direction_is_clear_of_the_k_point_error": false, "spin_magnetisation_T": 0.51, "orbital_moments_μB": {"spins along c": {"Cr1": 0.021, "Cr2": -0.008, "Cr3": 0.016, "Te1": 0.027, "Te2": 0.024}, "spins along a": {"Cr1": 0.029, "Cr2": 0.036, "Cr3": 0.015, "Te1": 0.022, "Te2": 0.023}}}, "measured": ["Measured on CrTe1.6 (alloy, C2/m): saturation moment per atom 0.9231 μB (saturation magnetization)."], "structure": {"cell": {"a": 7.844, "c": 6.18}, "sites": [["Cr", "1a", 0, 0, 0], ["Cr", "1b", 0, 0, 0.5], ["Cr", "3e", 0.5, 0, 0], ["Te", "2d", "1/3", "2/3", 0.2418], ["Te", "6i", 0.1677, 0.8323, 0.7517]], "relaxed_in": "r²SCAN+rVV10", "starting_structure": "a calculated one from the Alexandria database"}, "ground_state": {"method": "r²SCAN+rVV10", "program": "dft", "energy_above_hull_meV_per_atom": 12, "magnetic_order": "ferromagnetic"}, "notes_on_the_results": {"notes": ["Spin–orbit coupling is added to the collinear state by second variation. In r²SCAN the spin moments within atomic spheres are Cr1 3.19, Cr2 3.29, Cr3 3.11, Te1 −0.20, Te2 −0.20 μB.", "The easy axis comes out as c. Spins at right angles to it, along a, cost 0.033 meV per magnetic atom more, so K = 0.080 MJ/m³, to within about 0.149 from the k-points and how they are summed. K is too near its error, so which direction is easier isn't settled.", "In meV per magnetic atom, the energy along a less that along c is made of +0.046 from spin–orbit coupling in second variation with smearing, −0.013 from removing the smearing and −0.001 from the dipolar fields between the atoms (without a sample's shape). Half the change in each element's spin–orbit energy is Cr +0.099, Te +0.352. That splits what two elements cause together equally between them, and would add up to the first part if second order were exact. Here the shares add up to +0.451, which is far from it, so they are at best a rough guide to which element causes the anisotropy.", "Orbital moments are means over a site's atoms, projected on orthogonalised (Löwdin) atomic orbitals, in second variation, and positive where parallel to the atom's spin.", "The anisotropy field 2|K|/M would be 0.389 T and the hardness 0.62, but no field, magnetic hardness or energy product is given as a value, since K's sign isn't settled.", "The elements' parts add up to far more than the first part, as second order isn't enough, so second variation may be far off a self-consistent result.", "The dipolar part is summed over the spin density of the run without spin–orbit coupling. It leaves out each atom's field on itself, taking an atom to be all the points that lie nearest to it.", "In its projected form, r²SCAN sees the spin density only along the direction that is being tested, so a tilt of the spins away from that direction has no exchange field. Symmetry lets the spins cant when they lie along some of these directions. The projected form leaves out the energy of that canting, which can exceed the whole anisotropy, and reverse its sign.", "By the DFT code's own check, second variation's spin–orbit part may be off even in sign, through terms of higher order in the coupling or too coarse a k-mesh.", "The finest k-mesh has 4,050 points. The directions' energies are summed on it by tetrahedra, which have no smearing but converge more slowly with the k-mesh. The density, the spin and orbital moments and the elements' shares have a Gaussian smearing of 0.1 eV. The PAW data and the cutoff, of 528 eV, are the defaults of the DFT code.", "The remaining notes are on the crystal's structure and ground state.", "The crystal lies 12 meV per atom above another structure of this formula, one from the Materials Project in space group C2/m."]}, "run_times": {"this_property": ["r²SCAN single point (13 atoms, 150 k-points, spin-polarised): 75 s on 8 vCPUs (Intel Xeon).", "NumPy and SciPy, dipolar sum over the spin density: 15 s on 8 vCPUs (Intel Xeon).", "r²SCAN single point with force-theorem magnetic anisotropy, continued from the converged state, 2 runs (13 atoms, 150 k-points, spin-polarised): 11 min (1,200-point k-mesh for the non-self-consistent bands) and 18 min (4,050-point k-mesh for the non-self-consistent bands) on 8 vCPUs (Intel Xeon).", "Together these used 4.0 vCPU-hours."]}}